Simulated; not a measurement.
{"formula": "GaIBr", "space_group": "P1", "property": "effective masses", "method": {"name": "r²SCAN+rVV10 without spin–orbit coupling or phonons, as the bare bands' conductivity masses, averaged over each edge's carriers at 300 K", "program": "The DFT code and BoltzTraP2 26.3.1", "known_error": "In our tests against HSE06 with spin–orbit coupling, r²SCAN's mean masses were 8% off for the electrons of 12 semiconductors and 13% off for the holes of nine, which were mostly too light."}, "notes": ["A carrier's mass is the harmonic mean over directions.", "The distance to the next band is the least at one k-point, among the states within 0.1 eV of the edge.", "Spin–orbit coupling on its heavy atoms can change the masses markedly.", "Coordinates of k are in the reciprocal axes of the conventional cell.", "The remaining notes are on the crystal's structure and ground state.", "The gap of a halide in r²SCAN+rVV10 is typically 25 to 35% too narrow, by our tests.", "With spin–orbit coupling a gap in r²SCAN+rVV10 is usually too narrow, so it needn't be nearer the real one than the gap without."], "structure": {"cell": {"a": 5.282, "b": 6.472, "c": 6.657, "alpha": 78.8, "beta": 82.23, "gamma": 81.75}, "sites": [["Ga", "1a", 0, 0, 0], ["Ga", "1a", 0.3292, 0.1392, 0.1371], ["I", "1a", 0.1318, 0.7414, 0.7568], ["I", "1a", 0.6687, 0.8226, 0.2992], ["Br", "1a", 0.2259, 0.3653, 0.3736], ["Br", "1a", 0.6635, 0.2804, 0.8594]], "relaxed_in": "r²SCAN+rVV10", "starting_structure": "a calculated one from the Open Quantum Materials Database"}, "values": {"electron_mass_mₑ": 0.42, "electron_masses_by_direction_mₑ": {"along [011]": 0.28, "at 4° from the normal to the bc plane": 0.45, "at 5° from [01−1]": 0.69}, "electron_density_of_states_mass_mₑ": 0.68, "effective_density_of_conduction_states_at_300_K_per_cm3": 1.4e+19, "conduction_bottom_at": "near k = (0.22, 0.25, 0.25)", "distance_to_the_next_conduction_band_eV": 1.04, "hole_mass_mₑ": 1.2, "hole_masses_by_direction_mₑ": {"at 25° from a": 0.61, "at 18° from [10−1]": 2.1, "at 24° from the normal to the ac plane": 3.0}, "hole_density_of_states_mass_mₑ": 3.8, "effective_density_of_valence_states_at_300_K_per_cm3": 1.9e+20, "valence_top_at": "zone-boundary point k = (0.5, 0, 0.5)", "distance_to_the_next_valence_band_eV": 0.22}, "ground_state": {"method": "r²SCAN+rVV10", "program": "dft", "energy_above_hull_meV_per_atom": 10, "magnetic_order": "none"}, "run_times": {"this_property": ["r²SCAN+rVV10 single point with band energies, 5 runs (6 atoms, 45 k-points): from 12 s (bands at 127 k-points) to 26 s (bands at 320 k-points) on 16 vCPUs (Intel Xeon), summing to 90 s.", "r²SCAN+rVV10 single point with band energies (6 atoms, 45 k-points, bands at 2 k-points): 9 s on 4 vCPUs (Intel Xeon).", "BoltzTraP2, band interpolation and Boltzmann transport (6 atoms, 3 bands, 631 irreducible k-points): 9 s on 4 vCPUs (AMD EPYC).", "Together these used 25 vCPU-minutes."]}}